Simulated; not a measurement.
{"formula": "LaY2Sn", "space_group": "P4/mmm", "property": "optical response and colour of a metal", "method": {"name": "r²SCAN", "program": "dft", "known_error": "In our tests on 21 metals, its reflectance near 633 nm missed the measured one by 4 percentage points in the median, but by 19 to 28 in copper, TiN and AuAl₂, and in an earlier test by 38 in VN."}, "notes": ["The spectrum is that of independent particles, without local fields or spin–orbit coupling. The free electrons' damping isn't calculated, but taken as 0.1 eV. The transitions between bands are smeared by 0.1 eV, and their lifetimes, which would smooth peaks and dips, are left out.", "A reflectance is a flat surface's at normal incidence, and the colour is that of its mirror reflection in daylight. They and ε are means over polarisations. The film is free-standing and has that mean ε, and the sunlight is AM1.5G. The sphere is far smaller than the wavelength, and a value for a range is a mean over photon energy. The dip is the lowest clear local minimum from 390 to 750 nm, and its place is only rough.", "These are the figures of the magnetic order that is given, and can change much with that order. The plasma energy and colour can be far off if the moments are false. r²SCAN misplaces the f levels of La, so the transitions from or to them are unreliable.", "The lowest plasmon is taken as the first energy at which ε₁ rises through zero with an ε₂ under 2, or under 5 if that zero is sharp. The strongest peak of energy loss can lie far higher. Over 8 eV ε₁ often grazes zero, so the plasmon can be many eV wide, and another zero could have counted. Its energy hasn't been tested against measurement."], "caution": "The crystal's structure or ground state is in some doubt; see the notes after the results.", "values": {"unscreened_plasma_energy_of_free_electrons_eV": 3.53, "polarisation_of_plasmon_and_onset": "none, as they are those of the mean ε", "lowest_plasmon_eV": 12.71, "interband_onset_eV": null, "reflectance_percent": {"450 nm": 44, "550 nm": 53, "633 nm": 55, "650 nm": 56}, "permittivity_at_633_nm": {"ε1": -3.6, "ε2": 17}, "dip_in_reflectance": {"wavelength_nm": 410, "reflectance_percent": 40}, "interband_ε2": {"0.5 eV": 64, "0.75 eV": 49, "1 eV": 38, "1.25 eV": 21, "1.5 eV": 19, "2 eV": 16, "3 eV": 9.4, "5 eV": 8.6}, "plasmonic_quality_−ε1/ε2_at_633_nm": 0.22, "colour_CIELAB": {"L*": 78, "a*": -2, "b*": 9, "C*": 9}, "sunlight_absorbed_by_an_opaque_piece_percent": 43, "daylight_through_a_10_nm_film_percent": 30, "width_of_hyperbolic_range_eV": 0.0, "absorption_of_a_small_sphere_in_water_um2_per_um3": {"400 to 700 nm": 21, "700 to 1350 nm": 6.3}, "mean_interband_ε2_from_800_to_2500_nm": 37}, "structure": {"cell": {"a": 4.982, "c": 4.809}, "sites": [["La", "1a", 0, 0, 0], ["Y", "2e", 0, 0.5, 0.5], ["Sn", "1c", 0.5, 0.5, 0]], "relaxed_in": "r²SCAN", "starting_structure": "a calculated one from the Alexandria database"}, "ground_state": {"method": "r²SCAN", "program": "dft", "energy_above_hull_meV_per_atom": 114, "magnetic_order": "ferromagnetic"}, "notes_on_the_results": {"notes": ["The free electrons' plasma energy is 3.53 eV (3.5 across c and 3.6 along c). The mean ε₁ first rises through zero at 2.92 eV, but with an ε₂ of 9.4 that is too damped to count as a plasmon. The lowest zero that is sharp, or has little loss, is the plasmon at 12.71 eV.", "The mean ε₂ of the transitions between bands is already over 1 at 0.3 eV, the lowest energy that is looked at, so no onset is given. A clear window, in which it stays under 1 just above the plasmon, is looked for only where the plasmon lies under 5 eV.", "At 633 nm, depending on the polarisation, it reflects 54% across c and 58% along c, a contrast of 4 points.", "The absorption of a small sphere of it in water has no strong, clear peak between 0.5 and 5 eV, but rises to 61 μm² per μm³ by 5 eV. The sphere's plasmon needs ε₁ near −3.5 and a small ε₂.", "From 0.67 eV to 0.95 eV, ε₁ is negative for one polarisation and positive for another, and that is the widest of several such stretches. But to count as hyperbolic it has to be larger in size than ε₂ in both, and no such range is 0.05 eV wide. Within that stretch it comes nearest at 0.80 eV, where ε is −19 + 52i across c and 5.0 + 43i along c.", "The remaining notes are on the crystal's structure and ground state.", "DFT often gives a metal weak moments that the real one lacks, so this one's may not be real."]}, "run_times": {"this_property": ["r²SCAN single point with independent-particle optics (4 atoms, 1,792 k-points, 448-point k-mesh for the optics, 82 bands, k·p interpolation between the k-points, spin-polarised): 2.1 min on 4 vCPUs (Intel Xeon)."]}}